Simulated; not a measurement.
{"formula": "CaBe2As2", "space_group": "P-3m1", "property": "electric field gradients and quadrupole couplings", "method": {"name": "r²SCAN", "program": "dft", "known_error": "In our tests on 74 crystals, 83 quadrupole couplings of various elements lay typically 10% from the measured ones, and within 25% four times in five, though small ones can be far off."}, "notes": ["The gradients are for atoms at rest. Vzz is the tensor's principal value of largest size. A coupling is the size of eQVzz/h, for the isotope's tabulated quadrupole moment Q (Stone, IAEA, INDC(NDS)-0833, 2021)."], "values": {"sites": {"Ca": {"Vzz_1e21_V_per_m2": -0.71, "asymmetry": 0.0, "isotope": "43Ca", "quadrupole_coupling_size_MHz": 0.701, "highest_NQR_line_MHz": 0.15}, "Be": {"Vzz_1e21_V_per_m2": 0.047, "asymmetry": 0.0, "isotope": "9Be", "quadrupole_coupling_size_MHz": 0.06, "highest_NQR_line_MHz": 0.03}, "As": {"Vzz_1e21_V_per_m2": -0.58, "asymmetry": 0.0, "Vzz_axis": "along c (towards a neighbouring Be)", "isotope": "75As", "quadrupole_coupling_size_MHz": 4.36, "highest_NQR_line_MHz": 2.18}}}, "structure": {"cell": {"a": 3.873, "c": 6.788}, "sites": [["Ca", "1a", 0, 0, 0], ["Be", "2d", "1/3", "2/3", 0.3766], ["As", "2d", "1/3", "2/3", 0.7193]], "relaxed_in": "r²SCAN", "starting_structure": "a calculated one from the Materials Project"}, "ground_state": {"method": "r²SCAN", "program": "dft", "energy_above_hull_meV_per_atom": 0, "magnetic_order": "none"}, "notes_on_the_results": {"notes": ["By Löwdin's projections, As's p orbital along the axis of Vzz holds 1.33 electrons, and the two across it 1.26 each on average. These counts move charge from anions to cations, so they compare only between sites with like neighbours, and to about 0.03 electron. In our tests an imbalance of under 0.2 electron followed the gradient poorly.", "The remaining notes are on the crystal's structure and ground state.", "At its size, the gap in r²SCAN is typically 20 to 40% too narrow, by our tests, and can be under half the real one."]}, "run_times": {"this_property": ["r²SCAN single point with electric field gradients (5 atoms, 450 k-points): 4 s on 4 vCPUs (AMD EPYC).", "r²SCAN single point (5 atoms, 450 k-points): 5 s on 4 vCPUs (AMD EPYC).", "Together these used 36 vCPU-seconds."]}}